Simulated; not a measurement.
{"formula": "RbTlO", "space_group": "C2/m", "property": "spin–orbit splittings at the band edges", "method": {"name": "r²SCAN with spin–orbit coupling", "program": "dft", "known_error": "In our tests on 11 semiconductors with no atom heavier than tellurium, r²SCAN's split-off energies were typically 5% under the measured ones (in Carrier and Wei, arXiv:cond-mat/0403409), while its gaps are usually too narrow, and its spin splittings have had only one test against measurement (Sakano et al., arXiv:1205.3005)."}, "notes": ["The bands, and so the gap, were made self-consistent with spin–orbit coupling, with no atom moved.", "The crystal has an inversion, which with time reversal keeps every level twofold, so no band's spins are split.", "Coordinates of k are in the reciprocal axes of the conventional cell.", "The remaining notes are on the crystal's structure and ground state.", "The gap in r²SCAN+rVV10 is typically 20 to 30% too narrow, by our tests."], "values": {"r²SCAN_gap_without_the_coupling_eV": 1.6, "r²SCAN_gap_with_the_coupling_eV": 1.58, "valence_top_at": "near k = (0.01, 0.35, −0.01)", "conduction_bottom_at": "near k = (0.74, 0, 0.38)", "valence_spin_splitting_meV": 0, "valence_spin_splitting_coefficient_α_eV_Å": 0, "conduction_spin_splitting_meV": 0, "conduction_spin_splitting_coefficient_α_eV_Å": 0}, "structure": {"cell": {"a": 13.405, "b": 3.645, "c": 6.361, "beta": 106.72}, "sites": [["Rb", "4i", 0.1239, 0, 0.3442], ["Tl", "4i", 0.3579, 0, 0.1476], ["O", "4i", 0.2489, 0, 0.7896]], "relaxed_in": "r²SCAN+rVV10", "starting_structure": "a calculated one from the Materials Project"}, "ground_state": {"method": "r²SCAN+rVV10", "program": "dft", "energy_above_hull_meV_per_atom": 0, "magnetic_order": "none"}, "notes_on_the_results": {"notes": ["Without the coupling, neither edge is a threefold level that lies clear of the other bands, so no split-off energy is given."]}, "run_times": {"this_property": ["r²SCAN single point, 2 runs (6 atoms): 7 s (80 k-points) and 13 s (240 k-points) on 4 vCPUs (Intel Xeon).", "r²SCAN single point with band energies, 3 runs (6 atoms, 80 k-points): from 7 s (bands at 15 k-points) to 18 s (bands at 138 k-points) on 4 vCPUs (Intel Xeon), summing to 34 s.", "r²SCAN+SOC single point with band energies (6 atoms, 80 k-points, with a search for the band edges over many further k-points): 7 s on 16 vCPUs (AMD EPYC).", "Together these used 5.5 vCPU-minutes."]}}